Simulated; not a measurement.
{"formula": "NbP", "space_group": "I4_1md", "property": "lattice thermal conductivity", "of": {"temperature_K": 300}, "method": {"name": "the phonons' Boltzmann equation with three-phonon, four-phonon and isotope scattering but none by electrons, and wave-like tunnelling between branches, on forces from r²SCAN", "program": "The DFT code, phono3py 4.13 and FourPhonon 1.3, with our own scripts for the force constants", "known_error": "In our test of r²SCAN near 300 K on 44 crystals that are bonded in three dimensions, it lay typically 13% above single crystals' measured values and 50% above polycrystals', and one in ten was off by a factor of 2. None of those was a metal or a magnet, or held hydrogen."}, "notes": ["The conductivity is a mean over directions, for the perfect lattice as it is at 0 K, whether or not that survives to this temperature.", "The force constants were fitted to the forces in 128 randomly displaced supercells, without the long-range forces of Born charges, which need a gap.", "In r²SCAN the crystal has no gap, or one of under 0.1 eV. Heat that electrons carry, which is most of a good metal's, is left out, and so is their scattering of phonons. In our test, InAs, InSb and black phosphorus, whose calculated gaps are under 0.1 eV, came within 13% of their measured conductivities. Cu, TiC and θ-TaN came within 15% of the lattice's part in published calculations that have that scattering, but W was 4 times as high. Al was about 2 to 3.5 times as high as published even without it.", "The strongest bonds set the cubic forces' share, which says little of a loosely held atom.", "The carriers' medians are weighted by the heat that each mode carries, and that of the free path needn't be the product of the other two. These medians follow whichever modes still carry the heat, so more scattering can raise them.", "Branches are counted from the lowest at each wavevector.", "The phonons' mesh has 3,610 wavevectors, and a listed mode's share of the heat is that of all its equivalent wavevectors together. The modes nearest Γ also stand for the longer waves that the mesh misses, so their shares, and those of the lowest frequencies, depend on the mesh.", "The grains' walls are taken to scatter every phonon.", "The heat capacity and the diffusivity too are the vibrations' alone.", "The supercells' electrons are smeared by 0.2 eV, which weakens any anomaly that comes from the Fermi surface.", "Wavevectors q are in the reciprocal axes of the conventional cell."], "caution": "The crystal's structure or ground state is in some doubt; see the notes after the results.", "values": {"conductivity_W_per_m_K": 51, "conductivity_by_axis_W_per_m_K": {"a": 58, "b": 58, "c": 39}, "isotopically_pure_conductivity_W_per_m_K": 51, "conductivity_in_100_nm_grains_W_per_m_K": 23, "lattice_thermal_diffusivity_mm2_per_s": 23, "isochoric_heat_capacity_MJ_per_m3_K": 2.23, "heat_carriers": {"median_free_path_nm": 140, "median_speed_km_per_s": 3.9, "median_lifetime_ps": 33, "percent_of_heat_capacity_that_carries_half_the_heat": 2.2}, "frequency_below_which_heat_is_carried_cm-1": {"50%": 107, "90%": 201}, "percent_of_heat_by_frequency_cm-1": {"0 to 50": 13, "50 to 75": 14, "75 to 100": 19, "100 to 125": 15, "125 to 150": 10, "150 to 175": 11, "175 to 200": 8, "200 to 225": 6, "over 225": 4}, "percent_of_heat_by_branch": {"1": 35, "2": 20, "3": 32, "4": 5, "5": 3, "6": 2, "7 to 12": 3}, "modes_that_carry_the_most_heat": [{"branch": 3, "at": "q = (1/19, 0, 0)", "equivalent_wavevectors": 4, "frequency_cm-1": 39, "speed_km_per_s": 7.3, "lifetime_ps": 290, "percent_of_heat": 3.9}, {"branch": 3, "at": "q = (1/19, 0, 1/5)", "equivalent_wavevectors": 8, "frequency_cm-1": 56, "speed_km_per_s": 7.0, "lifetime_ps": 130, "percent_of_heat": 2.9}, {"branch": 3, "at": "q = (0, 0, 1/5)", "equivalent_wavevectors": 2, "frequency_cm-1": 39, "speed_km_per_s": 6.6, "lifetime_ps": 340, "percent_of_heat": 2.1}, {"branch": 1, "at": "q = (1/19, 0, 1/5)", "equivalent_wavevectors": 8, "frequency_cm-1": 31, "speed_km_per_s": 3.9, "lifetime_ps": 270, "percent_of_heat": 1.9}, {"branch": 3, "at": "q = (2/19, 0, 1/5)", "equivalent_wavevectors": 8, "frequency_cm-1": 87, "speed_km_per_s": 6.9, "lifetime_ps": 100, "percent_of_heat": 1.7}, {"branch": 3, "at": "q = (2/19, 0, 0)", "equivalent_wavevectors": 4, "frequency_cm-1": 77, "speed_km_per_s": 7.0, "lifetime_ps": 150, "percent_of_heat": 1.4}, {"branch": 3, "at": "q = (1/19, 0, 2/5)", "equivalent_wavevectors": 8, "frequency_cm-1": 86, "speed_km_per_s": 6.3, "lifetime_ps": 96, "percent_of_heat": 1.3}, {"branch": 1, "at": "q = (2/19, 1/19, 1/5)", "equivalent_wavevectors": 16, "frequency_cm-1": 53, "speed_km_per_s": 4.0, "lifetime_ps": 98, "percent_of_heat": 1.1}], "heat_capacity_weighted_anharmonic_linewidth_percent_of_frequency": 0.23, "cubic_forces_at_classical_thermal_displacements_percent_of_harmonic": 12, "four_phonon_percent_of_heat_carrying_phonons_scattering": 2, "tunnelling_percent_of_conductivity": 0}, "structure": {"cell": {"a": 3.34, "c": 11.448}, "sites": [["Nb", "4a", 0, 0, 0], ["P", "4a", 0, 0, 0.4171]], "relaxed_in": "r²SCAN", "starting_structure": "a calculated one from the Materials Project"}, "ground_state": {"method": "r²SCAN", "program": "dft", "energy_above_hull_meV_per_atom": 0, "magnetic_order": "none"}, "notes_on_the_results": {"notes": ["The conductivity would be 2% higher without four-phonon scattering, and 2% lower in the relaxation-time approximation.", "Our own correction for the longest sound waves, which phono3py's mesh samples poorly, gives 7% of the conductivity.", "A separate calculation of its harmonic spectrum, by frozen waves, found no imaginary mode at its own wavevectors.", "The remaining notes are on the crystal's structure and ground state.", "The ground state's bands, in r²SCAN, touch or overlap only slightly, and that functional can close a real gap."]}, "run_times": {"this_property": ["Drawing of randomly displaced supercells: 1 s on 4 vCPUs (Intel Xeon).", "r²SCAN single point, 114 runs: from 8 s (20 atoms, 48 k-points) to 55 s (32 atoms, 100 k-points) on 16 vCPUs, summing to 34 min.", "r²SCAN single point, 18 runs (16 atoms): from 11 s (4×4×4 k-mesh) to 58 s (72 k-points) on 4 vCPUs, summing to 10 min.", "phono3py and FourPhonon, phonon Boltzmann transport with three-phonon scattering and randomly sampled four-phonon processes, after a fit of force constants to given forces (4 atoms, 3,610 three-phonon q-points): 2.4 min on 16 vCPUs (AMD EPYC).", "Together these used 10 vCPU-hours."]}}